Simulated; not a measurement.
{"step": "cyclo[CH(SiI3)CHCHCHCH]* → cyclo[CH(SiI2)CHCHCHCH]* + I*", "face": "Mo₅Si₃(110)", "about": "Part of a network of reactions for the thermal atomic layer deposition of Mo5Si3 on itself. The slab was cut from the crystal at rev-vdW-DF2's lattice (a = 9.661, c = 4.905 Å), and is 6.8 Å thick, with its lowest 39% of atoms held and Si outermost. In rev-vdW-DF2 it had the lowest surface energy of 18 endings of 3 low-index faces that aren't polar, each in its smallest cell, at chemical potentials midway between those of the film's equilibria with its two neighbouring solids. In rev-vdW-DF2's tests of this slab with Cl, CO and an adatom, a finer k-mesh than the energies' moved an energy of adsorption by up to 0.01 eV (0.7%), a wider cell (where the site was the same) by 0.010 eV (0.5%), and more held layers by 0.11 eV (5.8%), where the percentages are of those energies' mean size.", "method": "Plane-wave PAW DFT in our DFT code. rev-vdW-DF2 made the structures and vibrations, from starts that learned potentials proposed, and r²SCAN+rVV10, optB88-vdW and RPBE are single points on those structures. optB88-vdW is close kin to rev-vdW-DF2, so their agreement shows little, and RPBE has no dispersion, so it binds large fragments too weakly. A star marks what is adsorbed. Each fragment is alone in its cell on a clean face, where a film that grows is crowded and rough. Energies are electronic, with no zero-point energy unless they say so. The slab is Mo30Si24, with its lowest 21 atoms held, in a cell of 1.01 nm² by 25 Å, with a dipole correction. Its k-mesh is 2×2 shifted for structures and 3×3 for energies, which are extrapolated from a Gaussian smearing of 0.2 eV. Each energy had a search for lower electronic states. rev-vdW-DF2's also tested for a magnet, and the other methods have spin only where it found one. Wavenumbers are with the slab held still, so by the reduced mass the stretch of a bond to one of its atoms is too low, by up to about half where that atom is much the lighter. Reactants and products are each at their lowest found, and apart, from runs that aren't among those timed here. For a metal complex that any cycle doses, a whole silane, H2, O2, O3 and N2O, that is only among the forms in which it lands from the gas. Free molecules and solids were relaxed in rev-vdW-DF2 too, in cells and meshes of their own, and each method has one cutoff for them and the slab. Atoms count as bonded within 1.22 times the sum of their covalent radii plus 0.1 Å, and hollows of different stacking aren't told apart.", "search": "The learned potential PET-MAD began 18 scans and 40 guesses with the bonds half made, and refined the lowest, which it also tried at 24 other places. Another learned potential climbed from 32 copies of the lowest tops. A second search began from a low pose of cyclo[CH(SiI3)CHCHCHCH]* that DFT had relaxed, and DFT also tried pulling that apart. DFT tried 2 of the lowest paths, and a lower one may exist. Moves between sites and conformers are taken to be faster than the step. One calculator jumped between all these structures, which is the likely cause of any warning on its trajectory's energy.", "known_errors": ["Against 15 barriers of small molecules on Ru, Rh, Ir and NiAl, derived from measurements (three are those of functionals that match molecular beams, one of them RPBE), the mean absolute error was 0.41 eV (46% of the mean size) in rev-vdW-DF2, 0.50 (55%) in r²SCAN+rVV10, 0.35 (39%) in optB88-vdW and 0.16 (18%) in RPBE. On average rev-vdW-DF2 put the 7 from the gas 0.56 eV (77%) too low, the 5 splittings on the surface 0.29 eV (31%) too low and the 3 recombinations 0.28 eV (22%) too high. In rev-vdW-DF2, 29 differences between them of over 0.2 eV (0.87 on average) were 58% off, and 86% had the right sign. So rev-vdW-DF2 missed our pass mark (0.2 eV and 25%, with differences under 50% off and 85% right in sign). RPBE met it. Trends between faces are barely tested. No measured case had a halogen, a precursor or a large ligand, or was on Mo or a silicide.", "A random 162 steps were searched again on PET-MAD alone, about three times as hard and from another seed. In rev-vdW-DF2 its top was over 0.1 eV lower (about 14% of a typical barrier) in 24, and that much higher in 11. Only 10 of the lower ones were converged saddles that lead to the products, and those were at most 0.5 eV lower.", "As a test of the program alone, VASP made r²SCAN+rVV10 single points on the same structures for 1099 steps of smaller fragments without spin. Its barriers differed from our DFT code's by a mean 0.004 eV (0.6% of their mean size), and by at most 0.03."], "outcome": "The top is a saddle that was converged on DFT's forces, with a negative curvature along its mode. DFT relaxations from its two sides gave the structures before and after it. Those could stop at 0.05 eV/Å, so either may be a shelf and no true minimum. The I–Si distance is already 3.33 Å in the minimum before this saddle, which is past what counts as a bond. ", "reaction_energy_eV": {"rev-vdW-DF2": -1.43, "r²SCAN+rVV10": -1.61, "optB88-vdW": -1.4, "RPBE": -1.41, "range": "0.21 eV, 14% of their mean size (0.21 eV without RPBE)", "signs": "agree"}, "in_rev-vdW-DF2": {"apart": {"cyclo[CH(SiI3)CHCHCHCH]*": "I to 2 Mo (×2); Si to 1 Si", "I*": "I to 2 Mo", "cyclo[CH(SiI2)CHCHCHCH]*": "Si to 1 Mo and 1 Si; I to 1 Mo; C to 1 Si (×2)"}, "along_the_path": {"before": {"eV_against_the_top_on_the_structures_mesh": -0.61, "parting_I1–Si2_Å": 3.33, "bonded": "I to 2 Mo; Si to 1 Si; H to 1 Mo; C to 1 Si (×2)"}, "top": {"eV_against_the_top_on_the_structures_mesh": 0.0, "parting_I1–Si2_Å": 3.25, "bonded": "I to 2 Mo; C to 1 Si (×2)"}, "after": {"eV_against_the_top_on_the_structures_mesh": -0.4, "parting_I1–Si2_Å": 3.93, "bonded": "I to 2 Mo; I to 1 Si; C to 1 Si (×2); C to 1 Mo"}}, "at_the_top": {"bonds_to_the_slab_Å": {"I1–Mo(s)": [2.81, 2.86], "C7–Si(s)": [1.92], "C9–Si(s)": [1.97]}, "own_bonds_Å": {"Si2–I3": 2.51, "Si2–I4": 2.56, "Si2–C5": 1.96, "C5–C7": 1.56, "C7–C9": 1.56, "C9–C11": 1.49, "C5–C13": 1.5, "C11–C13": 1.34}, "bader_charge_e": -1.51, "bader_charges_e": {"I1": -0.31, "Si2": 1.28, "I3": -0.42, "I4": -0.39, "C5": -0.58, "C7": -0.62, "C9": -0.55, "C11": -0.03, "C13": -0.04}, "work_function_eV": {"clean": 4.92, "with_it": 5.0}, "d_band_centre_of_the_bonded_atoms_when_clean_eV": -0.32, "moment_of_the_cell_μB": 0.55, "largest_move_of_a_slab_atom_Å": 0.14, "wavenumbers_cm-1": "13i 18 30 39 44 52 66 74 81 116 157 173 213 266 286 334 371 453 611 645 727 733 774 870 909 914 978 1004 1016 1058 1095 1098 1173 1206 1240 1315 1566 2790 2938 2961 3082 3102", "structure_Å": "I1 0.00 0.00 1.59; Si2 2.58 -0.40 3.53; I3 3.21 -1.08 5.86; I4 3.05 2.12 3.40; C5 3.81 -1.29 2.29; H6 3.11 -1.43 1.43; C7 5.09 -0.52 1.87; H8 5.29 0.36 2.51; C9 6.26 -1.55 1.96; H10 7.14 -1.16 2.50; C11 5.64 -2.75 2.58; H12 6.22 -3.64 2.84; C13 4.31 -2.62 2.75; H14 3.66 -3.40 3.14; Mo(s) 0.91 0.97 -0.88; Mo(s) -0.89 -1.06 -0.91; Si(s) 4.98 0.02 0.03; Si(s) 6.81 -1.80 0.08"}}, "notes": ["cyclo[CH(SiI3)CHCHCHCH]* is taken as it lands from the gas, with no full bond from its Si to the slab. A form with one may be much lower, and may be the one in which it lands on another face."], "run_times": ["a search for a fragment's poses with the learned potential PET-MAD (68 atoms): 803 s on 16 vCPUs (AMD EPYC).", "a search for a step's saddles with the learned potential PET-MAD, 2 runs (68 atoms): 1,793 to 1,928 s each on 16 vCPUs (AMD EPYC, AMD EPYC 9755).", "rev-vdW-DF2 search for a saddle and its ends in our DFT code, with the learned potential PET-MAD choosing the steps, 6 runs (68 atoms): 109 to 1,116 s each on 16 vCPUs (AMD EPYC, AMD EPYC 9755, Intel Xeon).", "rev-vdW-DF2 relaxation of a slab in our DFT code (54 atoms): 20 s on 16 vCPUs (AMD EPYC).", "rev-vdW-DF2 single point on a slab in our DFT code, with a search for lower electronic states, 3 runs (54 to 68 atoms): 17 to 1,249 s each on 16 vCPUs (AMD EPYC, Intel Xeon).", "r²SCAN+rVV10 single point on a slab in our DFT code, with a search for lower electronic states, 2 runs (54 to 68 atoms): 51 to 504 s each on 16 vCPUs (AMD EPYC, Intel Xeon).", "optB88-vdW single point on a slab in our DFT code, with a search for lower electronic states, 2 runs (54 to 68 atoms): 41 to 662 s each on 16 vCPUs (Intel Xeon).", "RPBE single point on a slab in our DFT code, with a search for lower electronic states, 2 runs (54 to 68 atoms): 41 to 287 s each on 16 vCPUs (Intel Xeon).", "searches for saddles and their ends with a learned potential, and not DFT (68 atoms): 33 s on one shared H100.", "rev-vdW-DF2 force constants of an adsorbate by finite differences in our DFT code, 3 runs (68 atoms): 284 to 521 s each on 16 vCPUs (AMD EPYC, Intel Xeon)."]}